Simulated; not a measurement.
{"formula": "PuPtHg", "space_group": "Cmcm", "property": "magnetic ground state among collinear orders", "method": {"name": "r²SCAN", "program": "dft", "known_error": "On compounds of Ce, Yb and the actinides in our tests, it told rightly whether a magnet has a net moment or is an antiferromagnet in 29 of 41, and gave moments to 30 of 43 that have no magnetic order."}, "notes": ["The moments are spins alone, and a site's is that within a sphere whose radius is about 0.4 of its atom's shortest bond.", "The values with spin–orbit coupling rest on a further run, with no atom moved and the spins started along c. All the others leave it out. A small change in an actinide's spin doesn't show that the coupling matters little.", "A partly filled 5f shell has several states in r²SCAN, and a calculation can end in one that is up to 0.1 eV per atom above the lowest, with another gap and another ranking of the magnetic orders. In our tests, r²SCAN's volumes for metals with moments on plutonium ran from 6% too small to 10% too large.", "The moments on plutonium are the spins alone, without the orbital moment, which opposes the spin and is usually as large or larger. The real moments on plutonium, and their order, may be quite different, and in many such metals they vanish. With five 5f electrons plutonium's real moment is about 1 μB at most, and with six it is zero, so a larger spin here doesn't mean a larger real moment.", "DFT can miss strong correlation in the 5f bands of plutonium, so the real states at the Fermi level may be quite different.", "r²SCAN can give a metal moments that are too large, or that the real one lacks, and can choose the wrong order."], "caution": "Some of these results are doubtful; see the notes after them.", "values": {"magnetic_order": "antiferromagnetic", "kind_of_order_is_decided_in_this_method": true, "net_moment_μB_per_formula_unit": 0.0, "site_moments_μB": {"Pu": [4.88, -4.88]}, "with_spin_orbit": {"sizes_of_spin_moments_μB": {"Pu": 4.64}}, "without_it_on_the_same_k_points": {"sizes_of_spin_moments_μB": {"Pu": 4.88}}, "list_of_orders": [{"order": "the ground state's order (spins opposed in all of the Pu–Pu pairs at 3.83 Å, half at 4.05 Å and half at 5.99 Å)", "energy_meV_per_magnetic_atom": -9.8}, {"order": "parallel spins", "energy_meV_per_magnetic_atom": 0}, {"order": "spins opposed in none of the Pu–Pu pairs at 3.83 Å, all at 4.05 Å and all at 5.99 Å", "energy_meV_per_magnetic_atom": 2.7}, {"order": "spins opposed in none of the Pu–Pu pairs at 3.83 Å, none at 4.05 Å and all at 5.99 Å", "energy_meV_per_magnetic_atom": 3.1}]}, "structure": {"cell": {"a": 3.824, "b": 17.569, "c": 4.121}, "sites": [["Pu", "4c", 0, 0.0994, 0.25], ["Pt", "4c", 0, 0.4465, 0.25], ["Hg", "4c", 0, 0.288, 0.25]], "relaxed_in": "r²SCAN", "starting_structure": "a calculated one from the Alexandria database"}, "ground_state": {"method": "r²SCAN", "program": "dft", "energy_above_hull_meV_per_atom": 0}, "notes_on_the_results": {"notes": ["By their coarse meshes of k-points, the list's energies can be several meV off.", "Spins are opposed in all of the Pu–Pu pairs at 3.82 Å and in half at 4.05 Å.", "This is the lowest state found from eight collinear starts. The list's distances and energies, per Pu, are from rougher runs with fewer k-points, on the structure relaxed from parallel spins. With the two compared states relaxed and with the full k-points, this state lies 12.8 meV per Pu below parallel spins. The list leaves out further states, from +4.5 up."]}}